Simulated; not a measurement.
{"formula": "Mg3NiO4", "space_group": "Cmmm", "property": "relaxed structure and formation energy", "method": {"name": "r²SCAN+U (U = 2.4 eV on Ni)", "program": "dft", "known_error": "On oxides and halides with a U in our tests, it missed measured formation enthalpies by 0.03 eV per atom and volumes by 1% on average. Its competing phases and elements may have used any of our builds. Put on one zero, their energies agreed within 0.13 meV per atom in nine of ten, but about one magnetic run in fifty ended in another state."}, "notes": ["A learned potential took the relaxation's first steps, and DFT finished it. No distortion of lower symmetry was looked for, except any that an order of spins or orbitals brings, so the crystal may be unstable against one.", "The hull is built from a list of measured and predicted phases of these elements, in the same method. Most of those were relaxed by a learned potential and then loosely by DFT, which in a few left the potential's cell as it was.", "The energies of the metals with a U, and of O₂, F₂ and Cl₂, each have a shift that is fitted to measured formation enthalpies.", "A label such as Mg1 counts that element's sites, in the structure's order.", "The formation energy is relative to hcp Mg, Ni's fitted energy and O₂'s fitted energy.", "Its gap is called direct or indirect in the zone of the magnetic cell, which is twice as large as the crystal's primitive cell and folds its bands.", "In our tests on oxides of divalent Mn or Ni, the gap in r²SCAN with a U was mostly too narrow, by up to 1.8 eV.", "r²SCAN+U can choose the wrong magnetic order, or give one to a crystal that really has none."], "structure": {"cell": {"a": 5.927, "b": 8.39, "c": 2.973}, "sites": [["Mg", "2a", 0, 0, 0], ["Mg", "4f", 0.25, 0.25, 0.5], ["Ni", "2b", 0.5, 0, 0], ["O", "4h", 0.2478, 0, 0.5], ["O", "4i", 0, 0.2484, 0]], "relaxed_in": "r²SCAN+U (U = 2.4 eV on Ni)", "before_relaxation": {"source": "a calculated one from the Open Quantum Materials Database", "space_group": "Cmmm", "cell": {"a": 5.92, "b": 8.377, "c": 2.968}, "sites": [["Mg", "2a", 0, 0, 0], ["Mg", "4f", 0.25, 0.25, 0.5], ["Ni", "2b", 0.5, 0, 0], ["O", "4h", 0.2483, 0, 0.5], ["O", "4i", 0, 0.2488, 0]]}}, "values": {"formation_energy_eV_per_atom": -2.599, "energy_above_hull_meV_per_atom": 8, "band_gap_eV": 4.02, "gap_is_direct": false, "least_direct_gap_eV": 4.15, "density_g_per_cm3": 4.39, "volume_Å3_per_atom": 9.24, "magnetic_order": "antiferromagnetic", "kind_of_order_is_decided_in_this_method": true, "net_moment_μB_per_formula_unit": 0.0, "dimensions_of_bonding": 3, "is_polar": false, "nearest_neighbours_Å": {"Mg–O": 2.08, "Ni–O": 2.11}, "neighbours": {"Mg1": "6 O (2 at 2.08 and 4 at 2.09 Å) [MgO₆ octahedron]", "Mg2": "6 O at 2.10 Å [MgO₆ octahedron]", "Ni": "6 O at 2.11 Å [NiO₆ octahedron]", "O1": "4 Mg (2 at 2.09 and 2 at 2.10 Å) and 2 Ni at 2.11 Å", "O2": "5 Mg (1 at 2.08 and 4 at 2.10 Å) and 1 Ni at 2.11 Å"}, "shortest_distances_of_other_pairs_Å": {"Mg–Mg": 2.96, "Mg–Ni": 2.96, "Ni–Ni": 2.97}, "lowest_mixture_of_other_formulas": [{"formula": "Mg2NiO3", "space_group": "Immm", "share_of_atoms": 0.656, "formation_energy_eV_per_atom": -2.453, "structure_is_from": "OQMD"}, {"formula": "Mg10NiO11", "space_group": "P-1", "share_of_atoms": 0.344, "formation_energy_eV_per_atom": -2.885, "structure_is_by_analogy": true}], "energy_above_that_mixture_meV_per_atom": 3}, "notes_on_the_results": {"notes": ["Through its 6 O, Mg1 shares edges with 10 Mg and 2 Ni, and corners with 6 Ni. Through its 6 O, Mg2 shares edges with 8 Mg and 4 Ni, and corners with 6 Mg (Mg–O–Mg 179°). Through its 6 O, Ni shares edges with 10 Mg and 2 Ni, and corners with 6 Mg.", "The crystal lies 8 meV per atom above another structure of this formula, one from the Materials Project in space group Pm-3m. That structure has a formation energy of −2.607 eV per atom and 9.3 Å³ per atom, and is listed with 8 atoms in its primitive cell. On its own mesh of k-points, that structure's gap is 3.9 eV in r²SCAN+U (a full calculation may find another magnetic order, and a gap that differs by about 1 eV).", "The relaxed crystal is itself among the listed phases, one from OQMD.", "Occupations of the d shells' natural orbitals, out of 1 for each spin, with U = 2.4 eV on Ni: Ni, majority 1.00 × 5 and minority 1.00 × 3, 0.15 × 2."]}, "run_times": {"relaxation_and_ground_state": ["The learned potential PET-OMat, first guess at the structure, which DFT may not use (8 atoms): 8 s on 4 vCPUs (AMD EPYC).", "r²SCAN+U single point, 11 runs: from 5 s (8 atoms, 120 k-points, light settings) to 12 s (8 atoms, 540 k-points, spin-polarised) on 4 vCPUs (AMD EPYC), summing to 81 s.", "r²SCAN+U single point, 2 runs (spin-polarised): 6 s (32 atoms, 32 k-points, light settings) and 6 s (16 atoms, 270 k-points) on 16 vCPUs (AMD EPYC).", "r²SCAN+U relaxation (8 atoms, 120 k-points, spin-polarised, 5 steps): 10 s on 4 vCPUs (AMD EPYC).", "r²SCAN+U single point with band energies, 2 runs (16 atoms, 270 k-points, spin-polarised): 6 s (bands at 12 k-points) and 10 s (bands at 96 k-points) on 16 vCPUs (AMD EPYC).", "Together these used 14 vCPU-minutes."]}}